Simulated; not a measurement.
{"formula": "Cs2KEuCl6", "space_group": "Fm-3m", "property": "relaxed structure and formation energy", "method": {"name": "r²SCAN+rVV10", "program": "dft"}, "notes": ["A learned potential took the relaxation's first steps, and DFT finished it. No distortion of lower symmetry was looked for, except any that an order of spins or orbitals brings, so the crystal may be unstable against one.", "The hull is built from a list of measured and predicted phases of these elements, in the same method. Most of those were relaxed by a learned potential and then loosely by DFT, which in a few left the potential's cell as it was.", "Our list of phases has no other structure of this formula, so none was compared.", "r²SCAN puts Eu's filled 4f levels too high, which narrows the gap of a compound of divalent Eu or closes it, and its volume can be 5% too small. It also binds trivalent Eu too weakly, by about 0.6 eV for each Eu atom beyond its usual error, in our test against measurement.", "Beside the open 4f shell of trivalent Ce, Eu or Yb, the gap in r²SCAN+rVV10 usually opens at the 4f levels, and was 4 to 8 times too narrow in our tests on five oxides.", "r²SCAN+rVV10 can choose the wrong magnetic order, or give one to a crystal that really has none."], "caution": "Some of these results are doubtful; see the notes after them.", "structure": {"cell": {"a": 11.167}, "sites": [["Cs", "8c", 0.25, 0.25, 0.25], ["K", "4a", 0, 0, 0], ["Eu", "4b", 0.5, 0.5, 0.5], ["Cl", "24e", 0.2617, 0, 0]], "relaxed_in": "r²SCAN+rVV10", "before_relaxation": {"source": "a calculated one from the Materials Project", "space_group": "Fm-3m", "cell": {"a": 11.474}, "sites": [["Cs", "8c", 0.25, 0.25, 0.25], ["K", "4a", 0, 0, 0], ["Eu", "4b", 0.5, 0.5, 0.5], ["Cl", "24e", 0.2634, 0, 0]]}}, "values": {"formation_energy_eV_per_atom": -2.372, "energy_above_hull_meV_per_atom": 24, "cohesive_energy_eV_per_atom": 3.65, "band_gap_eV": 0.52, "gap_is_direct": false, "least_direct_gap_eV": 0.65, "density_g_per_cm3": 3.19, "volume_Å3_per_atom": 34.81, "magnetic_order": "ferromagnetic", "kind_of_order_is_decided_in_this_method": false, "net_moment_μB_per_formula_unit": 6.0, "dimensions_of_bonding": 3, "is_polar": false, "nearest_neighbours_Å": {"Eu–Cl": 2.66, "K–Cl": 2.92, "Cs–Cl": 3.95}, "neighbours": {"Cs": "12 Cl at 3.95 Å [CsCl₁₂ cuboctahedron]", "K": "6 Cl at 2.92 Å [KCl₆ octahedron]", "Eu": "6 Cl at 2.66 Å [EuCl₆ octahedron]", "Cl": "1 Eu at 2.66 Å, 1 K at 2.92 Å and 4 Cs at 3.95 Å"}, "lowest_mixture_of_other_formulas": [{"formula": "Cs3EuCl6", "space_group": "C2/c", "share_of_atoms": 0.667, "formation_energy_eV_per_atom": -2.408, "structure_is_by_analogy": true}, {"formula": "K2EuCl5", "space_group": "Pnma", "share_of_atoms": 0.267, "formation_energy_eV_per_atom": -2.394, "structure_is_from": "the Materials Project"}, {"formula": "KCl", "space_group": "Fm-3m", "share_of_atoms": 0.067, "formation_energy_eV_per_atom": -2.288, "structure_is_from": "the Materials Project"}], "energy_above_that_mixture_meV_per_atom": 24}, "notes_on_the_results": {"notes": ["The formation energy is relative to bcc Cs, bcc K, distorted bcc Eu (antiferromagnetic in r²SCAN+rVV10) and Cl₂ molecules.", "The relaxed crystal is itself among the listed phases, one from the Materials Project, and the Materials Project or the COD lists a sample in its space group.", "Its Eu has a moment of about 6 μB, which marks it as trivalent, or nearly so. The real trivalent ion has no moment in its ground state, since its orbital moment, which is left out here, cancels its spin. r²SCAN+rVV10 also puts its one empty majority-spin 4f level at or just above the Fermi level, which closes any real gap or makes it far too narrow.", "The magnetic order is undecided, since the lowest states are too close to rank with confidence. The spins lie 7.9 Å or more apart and hardly couple, so they would be paramagnetic at all but the lowest temperatures.", "A distortion to a lower symmetry strains the crystal by up to 0.6% and shifts atoms by up to 0.04 Å, which is averaged out in the structure that is given.", "The band gap is indirect, from Γ to L. Both edges of the gap belong to the majority spin. The least direct gap within one spin lies at a point near k = (0.38, 0.29, 0.29). Here k is in the reciprocal axes of the conventional cell."], "on_the_method": {"known_error": "On compounds with a large volume per atom in our tests, it missed measured formation enthalpies by 0.06 eV per atom and volumes by 1.7% on average. Its competing phases and elements may have used any of our builds. Put on one zero, their energies agreed within 0.13 meV per atom in nine of ten, but about one magnetic run in fifty ended in another state."}}, "run_times": {"relaxation_and_ground_state": ["r²SCAN+rVV10 single point, 5 runs (10 atoms, spin-polarised): from 33 s to 45 s (both of those: 4×4×4 k-mesh, light settings) on 4 vCPUs (Intel Xeon), summing to 3.2 min.", "r²SCAN+rVV10 single point, 4 runs (spin-polarised): from 12 s (20 atoms, 32 k-points, light settings) to 52 s (20 atoms, 64 k-points) on 16 vCPUs, summing to 1.8 min.", "r²SCAN+rVV10 relaxation, 2 runs (spin-polarised): 70 s (10 atoms, 5×5×5 k-mesh, 6 steps) and 80 s (20 atoms, 36 k-points, 5 steps) on 16 vCPUs (Intel Xeon).", "r²SCAN+rVV10 single point, 3 runs (10 atoms, spin-polarised, light settings): from 16 s to 19 s (both of those: 4×4×4 k-mesh) on 4 vCPUs (Intel Xeon), summing to 52 s.", "r²SCAN+rVV10 single point, 4 runs (spin-polarised): from 5 s (10 atoms, 5×5×5 k-mesh) to 18 s (20 atoms, 64 k-points) on 16 vCPUs, summing to 40 s.", "r²SCAN+rVV10 relaxation (10 atoms, 4×4×4 k-mesh, spin-polarised, 7 steps): 17 s on 16 vCPUs (Intel Xeon).", "r²SCAN+rVV10 single point with band energies, 2 runs (10 atoms, 5×5×5 k-mesh, spin-polarised): 8 s (bands at 61 k-points) and 11 s (bands at 20 k-points) on 16 vCPUs.", "Together these used 1.8 vCPU-hours."]}}